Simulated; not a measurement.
{"formula": "V6PdSb", "space_group": "Pm-3", "property": "relaxed structure and formation energy", "method": {"name": "r²SCAN", "program": "dft", "known_error": "On magnetic metals in our tests, it missed measured formation enthalpies by 0.08 eV per atom and volumes by 2% on average. Its competing phases and elements may have used any of our builds. Put on one zero, their energies agreed within 0.13 meV per atom in nine of ten, but about one magnetic run in fifty ended in another state."}, "notes": ["A learned potential took the relaxation's first steps, and DFT finished it. No distortion of lower symmetry was looked for, except any that an order of spins or orbitals brings, so the crystal may be unstable against one.", "The values with spin–orbit coupling rest on a further run, with no atom moved and the spins started along c. All the others leave it out.", "The hull is built from a list of measured and predicted phases of these elements, in the same method. Most of those were relaxed by a learned potential and then loosely by DFT, which in a few left the potential's cell as it was.", "In our tests the cohesive energies of 22 transition metals missed by 0.4 eV per atom on average, and a compound carries its elements' errors in proportion.", "The states at the Fermi level are averaged over about 0.1 eV.", "The formation energy is relative to bcc V, fcc Pd (ferromagnetic in r²SCAN, unlike the real metal; the moments lower that metal by about 10 meV per Pd atom) and rhombohedral Sb.", "Our list of phases has no other structure of this formula, so none was compared.", "r²SCAN can give a metal moments that are too large, or that the real one lacks, and can choose the wrong order."], "caution": "Some of these results are doubtful; see the notes after them.", "structure": {"cell": {"a": 4.904}, "sites": [["V", "6f", 0.2444, 0, 0.5], ["Pd", "1a", 0, 0, 0], ["Sb", "1b", 0.5, 0.5, 0.5]], "relaxed_in": "r²SCAN", "before_relaxation": {"source": "a calculated one, made by putting other elements into a structure from the Materials Project or the Crystallography Open Database and relaxing it with the learned potential PET-OMat", "space_group": "Pm-3", "cell": {"a": 4.881}, "sites": [["V", "6f", 0.2447, 0, 0.5], ["Pd", "1a", 0, 0, 0], ["Sb", "1b", 0.5, 0.5, 0.5]]}}, "values": {"formation_energy_eV_per_atom": -0.158, "energy_above_hull_meV_per_atom": 62, "cohesive_energy_eV_per_atom": 4.49, "band_gap_eV": 0.0, "states_at_fermi_level_per_eV_per_atom": 1.13, "unenhanced_sommerfeld_coefficient_mJ_per_K2_per_mol_of_atoms": 2.67, "density_g_per_cm3": 7.52, "volume_Å3_per_atom": 14.74, "magnetic_order": "antiferromagnetic", "kind_of_order_is_decided_in_this_method": true, "net_moment_μB_per_formula_unit": 0.0, "formation_energy_with_spin_orbit_eV_per_atom": -0.158, "band_gap_with_spin_orbit_eV": 0.0, "states_at_fermi_level_with_spin_orbit_per_eV_per_atom": 1.13, "dimensions_of_bonding": 3, "is_polar": false, "nearest_neighbours_Å": {"V–V": 2.4, "V–Pd": 2.73, "V–Sb": 2.75}, "neighbours": {"V": "10 V (1 at 2.40, 1 at 2.51 and 8 at 3.00 Å), 2 Pd at 2.73 Å and 2 Sb at 2.75 Å", "Pd": "12 V at 2.73 Å [icosahedron]", "Sb": "12 V at 2.75 Å [icosahedron]"}, "lowest_mixture_of_other_formulas": [{"formula": "V3Sb", "space_group": "Pm-3n", "share_of_atoms": 0.5, "formation_energy_eV_per_atom": -0.278, "structure_is_from": "the Materials Project"}, {"formula": "V5Pd", "space_group": "C2/m", "share_of_atoms": 0.321, "formation_energy_eV_per_atom": -0.126, "structure_is_by_analogy": true}, {"formula": "V3Pd2", "space_group": "I4/mmm", "share_of_atoms": 0.179, "formation_energy_eV_per_atom": -0.228, "structure_is_from": "OQMD"}], "energy_above_that_mixture_meV_per_atom": 62}, "notes_on_the_results": {"notes": ["In its magnetic order, a distortion strains the crystal by up to 1.3% and shifts atoms by up to 0.04 Å, which is averaged out in the structure that is given."]}, "run_times": {"relaxation_and_ground_state": ["The learned potential PET-OMat, first guess at the structure, which DFT may not use (8 atoms): 6 s on 4 vCPUs (Intel Xeon).", "r²SCAN single point, 17 runs (8 atoms): from 5 s (250 k-points, light settings) to 71 s (250 k-points, spin-polarised, light settings) on 4 vCPUs (Intel Xeon), summing to 7.8 min.", "r²SCAN single point, 7 runs (spin-polarised): from 11 s (16 atoms, 216 k-points, light settings) to 69 s (16 atoms, 350 k-points) on 16 vCPUs, summing to 4.0 min.", "r²SCAN relaxation, 5 runs (spin-polarised): from 13 s (8 atoms, 432 k-points, 4 steps) to 1.8 min (16 atoms, 160 k-points, 6 steps) on 16 vCPUs (Intel Xeon), summing to 4.0 min.", "r²SCAN single point with band energies (8 atoms, 686 k-points, bands at 342 k-points, spin-polarised): 2.0 min on 16 vCPUs (AMD EPYC).", "r²SCAN single point with density of states (8 atoms, 175 k-points, 1,400-point k-mesh for the density of states, spin-polarised): 23 s on 16 vCPUs (Intel Xeon).", "r²SCAN+SOC single point with density of states (8 atoms, 175 k-points, 1,400-point k-mesh for the density of states): 2.4 min on 16 vCPUs (AMD EPYC).", "Together these used 3.9 vCPU-hours."]}}